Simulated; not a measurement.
{"formula": "Ba3InTe2O9", "space_group": "P-3m1", "property": "electric field gradients and quadrupole couplings", "method": {"name": "r²SCAN", "program": "dft", "known_error": "In our tests on 74 crystals, 83 quadrupole couplings of various elements lay typically 10% from the measured ones, and within 25% four times in five, though small ones can be far off."}, "notes": ["The gradients are for atoms at rest. Vzz is the tensor's principal value of largest size. A coupling is the size of eQVzz/h, for the isotope's tabulated quadrupole moment Q (Stone, IAEA, INDC(NDS)-0833, 2021). A site's number counts its element's sites in the structure's order.", "Spin–orbit coupling is left out, which can move the gradients at and beside In and Te. In our tests it moved some heavy elements' by next to nothing, and Bi's in Bi₂Se₃ by over half."], "caution": "Some of these results are doubtful; see the notes after them.", "structure": {"cell": {"a": 5.996, "c": 7.344}, "sites": [["Ba", "1a", 0, 0, 0], ["Ba", "2d", "1/3", "2/3", 0.331], ["In", "1b", 0, 0, 0.5], ["Te", "2d", "1/3", "2/3", 0.8253], ["O", "3e", 0.5, 0, 0], ["O", "6i", 0.1722, 0.8278, 0.6679]], "relaxed_in": "r²SCAN", "starting_structure": "a calculated one from the Alexandria database"}, "values": {"sites": {"Ba1": {"Vzz_1e21_V_per_m2": 1.75, "asymmetry": 0.0, "isotope": "137Ba", "quadrupole_coupling_size_MHz": 9.99, "highest_NQR_line_MHz": 4.99}, "Ba2": {"Vzz_1e21_V_per_m2": -0.96, "asymmetry": 0.0, "isotope": "137Ba", "quadrupole_coupling_size_MHz": 5.47, "highest_NQR_line_MHz": 2.73}, "In": {"Vzz_1e21_V_per_m2": 2.21, "asymmetry": 0.0, "Vzz_axis": "along c", "isotope": "115In", "quadrupole_coupling_size_MHz": 41.3, "highest_NQR_line_MHz": 6.89}, "Te": {"Vzz_1e21_V_per_m2": -3.31, "asymmetry": 0.0}, "O1": {"Vzz_1e21_V_per_m2": 11.6, "asymmetry": 0.03, "isotope": "17O", "quadrupole_coupling_size_MHz": 7.21, "highest_NQR_line_MHz": 2.16}, "O2": {"Vzz_1e21_V_per_m2": 10.6, "asymmetry": 0.0, "isotope": "17O", "quadrupole_coupling_size_MHz": 6.55, "highest_NQR_line_MHz": 1.96}}}, "ground_state": {"method": "r²SCAN", "program": "dft", "energy_above_hull_meV_per_atom": 122, "magnetic_order": "none"}, "notes_on_the_results": {"notes": ["By Löwdin's projections, In's p orbital along the axis of Vzz holds 0.42 electrons, and the two across it 0.43 each on average. These counts move charge from anions to cations, so they compare only between sites with like neighbours, and to about 0.03 electron. In our tests an imbalance of under 0.2 electron followed the gradient poorly.", "At Ba1, Ba2, Te, O1 and O2, a coarser mesh of k-points may change the gradient by up to a quarter, or by 0.04 × 10²¹ V/m² where it is small.", "The remaining notes are on the crystal's structure and ground state.", "By the formula's charges, its Te has a partly filled s shell, so in the real crystal those ions may split into two valences and open a gap. In our tests BaBiO₃, SrBiO₃ and BiO₂ were metals with one Bi site, but had gaps in lower forms with two."]}, "run_times": {"this_property": ["r²SCAN single point with electric field gradients, 2 runs (15 atoms): 10 s (525 k-points) and 13 s (972 k-points) on 16 vCPUs (AMD EPYC).", "r²SCAN single point (15 atoms, 525 k-points): 10 s on 16 vCPUs (Intel Xeon).", "Together these used 8.8 vCPU-minutes."]}}